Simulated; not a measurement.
{"formula": "BaCaP4O12", "space_group": "P2_1/c", "property": "refractive index and optical absorption", "method": {"name": "r²SCAN by independent particles, moved to HSE06's gap, without excitons, local fields, phonons or spin–orbit coupling", "program": "dft", "known_error": "In our tests on 54 crystals with direct gaps over 1.2 eV, it missed the refractive index measured below the gap by 3% on average, while Abbe numbers were about a quarter too high, and absorption near the edge was often only half the measured."}, "notes": ["The onsets share the error of HSE06's gap. In our tests on 19 crystals other than halides to which it gave over 6 eV, HSE06 missed the measured gap, mostly an edge of absorption, by 0.65 eV on average, and was usually too narrow.", "The remaining notes are on the crystal's structure and ground state.", "The gap in r²SCAN is typically 20 to 30% too narrow, by our tests."], "structure": {"cell": {"a": 7.257, "b": 9.246, "c": 16.773, "beta": 114.65}, "sites": [["Ba", "4e", 0.1478, 0.1081, 0.1333], ["Ca", "4e", 0.3463, 0.7372, 0.8444], ["P", "4e", 0.0867, 0.1025, 0.3233], ["P", "4e", 0.2774, 0.7486, 0.5427], ["P", "4e", 0.3052, 0.5184, 0.1723], ["P", "4e", 0.3136, 0.1595, 0.9388], ["O", "4e", 0.0183, 0.7056, 0.2502], ["O", "4e", 0.0706, 0.5105, 0.1538], ["O", "4e", 0.1397, 0.654, 0.5651], ["O", "4e", 0.1904, 0.0399, 0.8838], ["O", "4e", 0.2007, 0.1861, 0.4136], ["O", "4e", 0.2166, 0.7253, 0.9473], ["O", "4e", 0.2304, 0.4988, 0.8089], ["O", "4e", 0.3006, 0.595, 0.0862], ["O", "4e", 0.3677, 0.1338, 0.6681], ["O", "4e", 0.3886, 0.1514, 0.0364], ["O", "4e", 0.4214, 0.6062, 0.2522], ["O", "4e", 0.4987, 0.1847, 0.9109]], "relaxed_in": "r²SCAN", "starting_structure": "a calculated one from the Materials Project"}, "values": {"refractive_index_at_long_wavelengths": 1.58, "electronic_permittivity": 2.51, "refractive_index_at_589_nm": 1.59, "birefringence_at_long_wavelengths": 0.008, "birefringence_at_589_nm": 0.008, "abbe_number": 80, "onset_of_direct_absorption_at_1_per_μm_eV": 8.24, "onset_above_band_gap_eV": 0.67, "onset_of_direct_absorption_at_10_per_μm_eV": 9.09, "direct_absorption_at_589_nm_per_μm": 0, "efficiency_of_an_ideal_solar_cell_0.5_μm_thick_by_direct_absorption_percent": 0.0}, "ground_state": {"method": "r²SCAN", "program": "dft", "energy_above_hull_meV_per_atom": 0, "magnetic_order": "none"}, "notes_on_the_results": {"notes": ["Every transition is moved up by 1.16 eV, which makes the least direct gap 7.60 eV, as in HSE06. The band gap in HSE06 is 7.57 eV, and without phonons nothing is absorbed between the two.", "The transition across r²SCAN's least direct gap, at Γ, is forbidden or nearly so: its Kane energy 2|p|²/m is under 0.01 eV. The first transition at that point whose mean Kane energy is 1 eV or more lies 0.89 eV higher.", "Direct absorption that is under 1 per μm, but can still matter in a thick piece, begins at the least direct gap of 7.60 eV.", "Some polarisation reaches 1 per μm at 8.09 eV, and at 8.44 eV all of them do, a spread of 0.36 eV. The first polarisation lies at 13° from c and the last nearly perpendicular to the bc plane, 84° apart.", "Up to 15 eV, the mean ε₂, smoothed, has a peak of 3.5 at 11.2 eV."]}, "run_times": {"this_property": ["HSE06 single point with band energies (72 atoms, 6 k-points, bands at 6 k-points): 70 s on 32 vCPUs (AMD EPYC).", "r²SCAN single point with independent-particle optics, 2 runs (72 atoms, 16 k-points): 58 s (1 k-point for the optics, 188 empty bands) and 24 min (271 empty bands) on 16 vCPUs (AMD EPYC).", "Together these used 7.2 vCPU-hours."]}}